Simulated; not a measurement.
{"property": "capture of carriers at a defect's level", "host": "silicon", "formula": "Si", "space_group": "Fd-3m", "defect": "an interstitial As", "symbol": "As_i", "level": "(0/-1)", "series": ["Capture at the levels of As_i in silicon", "Capture at the (0/-1) level of As_i in silicon, alone and with a neighbouring defect", "Capture at the (0/-1) level of interstitials in silicon", "Capture at the (0/-1) level of interstitial As, in several hosts"], "method": "Every value is calculated by DFT, and not measured, in our plane-wave PAW DFT code. Each is under its method's name: the screened hybrid HSE06; DD-r²SCAN, which is r²SCAN with a share of 1/ε∞ = 0.089 of unscreened exact exchange; the middle-range hybrid HISS; or plain r²SCAN, whose gap is too narrow. The cell has 216 sites, on r²SCAN's lattice, with a shifted 2×2×2 k-mesh and smooth cutoffs centred on 300 eV (HSE06 and HISS) and 390 eV (DD-r²SCAN and r²SCAN). Each charge's start came from a search of many sites, shapes and spins in r²SCAN and HSE06. HSE06 relaxed those starts. To find two states that a downhill path joins, one charge's structure is then given the other charge and relaxed. Each method relaxed both states at those spins, and followed each along the line through the minima, with closed shells kept unpolarised. Lower electronic states were searched for at both minima's structures, and not at the other points. The points take a looser SCF tolerance than the default, which moved a test's energy by under 0.2 meV. Where the carrier leaves its orbital on the defect, the difference of the two curves is extended as a straight line. Levels have Kumagai and Oba's correction (Phys. Rev. B 89, 195205), and count from that method's own band edges. Cross-sections follow Alkauskas, Yan and Van de Walle (Phys. Rev. B 90, 075202), on each method's anharmonic curves. All take HSE06's electron–phonon coupling with the bands within 26 meV of the edge, uncorrected for the cell's charge, and a point charge's Sommerfeld factor at HSE06's harmonic mean mass. That analysis is by our own code. There is no spin–orbit coupling, dispersion term, vibrational entropy or narrowing of the gap by vibrations.", "lab_check": {"result": "This kind missed most of the marks that were set before it was compared with measurements. Only its levels passed. The figures are HSE06's, mostly for Si, Ge and GaN, and no gate oxide or silicon nitride was checked.", "levels": "Passed in HSE06 and DD-r²SCAN, and missed in the other two. 55 of 57 were found, and missed by 0.13 eV on average (10% of the gap), and by up to 0.67. DD-r²SCAN's missed by 0.13, HISS's by 0.18 and r²SCAN's by 0.28. Differences within a host missed by 0.14 eV, which is 90% of their mean size, though those over 0.2 eV had the right sign in 93% of pairs. The only three in oxides (Ga₂O₃ and ZnO) were all about 0.4 eV too shallow (34 to 71% of their depth). HSE06's gaps of GaN and AlN are 8% too narrow, and the other hybrids' 5 to 16% too wide. Oxides' gaps may be further off.", "relaxation_energies": "Missed. 20 were too large by 0.17 eV on average (53% of the measured mean), as an offset and not a factor, and the other hybrids' were larger still. In GaN about 0.07 eV of that comes from how the measured ones are defined. Changes within a host were good to 28%, and those over 0.1 eV had the right sign in 96% of pairs. Ten phonon energies were 37% too low, largely as they leave out the ions beyond the cell.", "light": "Missed. All 16 energies were too low, by 0.45 eV on average (17%; DD-r²SCAN's missed by 12% and HISS's by 11%) and by up to 1.3 in ZnO, though changes over 0.2 eV within a host all had the right sign. Ten widths in GaN were within 11% on average, but their order was unreliable.", "cross_sections": "Missed badly. 30 of 44 got a value. The 16 that release under three times their relaxation energy were off by a median factor of 10, and by up to 10⁵. The other 14 were off by a median factor of about 6,000, and by up to 10¹⁰ or more, nearly all too low, as were all 7 at attractive centres.", "barriers": "Missed. The cross-sections' own had a value for only 11, which missed by 0.02 eV on average, or as much as their size. Of the 16 classical barriers on the curves, 8 were under 0.1 eV, and the rest were 0.12 to 2.3 eV. So a high barrier or a small cross-section here doesn't show that the real capture is slow."}, "known_error": "A random sample, of 69 levels of 25 defects, was repeated in HSE06 in a cell about twice as large, at one k-point. In gaps over 2 eV the levels moved by 0.3% of the gap on average, the relaxation energies by 1.5% of their mean and the barriers by 5% of theirs. In narrower gaps those were 1.3%, 7% and 27%, the last mostly in a few cases. Cross-sections typically moved under twofold, but at worst by over 10⁵ (in Ge). By the later, fuller set of those repeats, about one in nine distances between the minima, and one in seven Huang–Rhys factors, moved by 10% or more. Searching 26 crossings in all coordinates changed their barriers by about 20% of their mean, and lowered 5 by over 0.1 eV. In a small cell, VASP's HSE06 repeated 172 sums of the two relaxation energies to 0.3% of their mean in the wider gaps, and to 0.5% in the narrower. In one more it ended in another electronic state, and was 55% higher. A barrier that rests on an extended curve is rough. Searching 47 defects again, with three times the random moves, found a state that was over 0.1 eV lower at 5 of their 154 stable charges (3%), all in oxides.", "definitions": "Q is the mass-weighted distance along the straight line from the higher charge's minimum (x = 0) to the lower's (x = 1). A charge's relaxation energy is its energy at the other's structure above its own minimum. Its phonon energy is from the cell's curvature along Q about that minimum, and its Huang–Rhys factor counts the phonons in its relaxation. A barrier on the curves is the least classical energy at which the two states meet, with the carrier at its band's edge. Tunnelling or a crossing off the line can make a real activation energy far lower, and a repulsive centre's field adds to it. Marcus's is (released − λ)²/4λ, for the mean relaxation energy λ, where the two are within twofold. A capture is inverted if it releases more than the final charge's relaxation energy. Light's energies are vertical ones, between the level and that band's edge. They're given where they lie in the gap and both charges keep the carrier on the defect, and don't show that it glows. A width is at half height, for a Gaussian. It takes one vibration along the line for all those in the cell, and so is narrower than they would give wherever soft and stiff ones both take part. A cross-section is for direct capture by many phonons alone, into one final structure, and is the coefficient over √(3kT/m), with the density-of-states mass. It leaves out capture through excited or hydrogen-like states, other vibrations, Auger capture and light, so a real one can be far larger. The carrier is taken to be in its band, though many oxides trap holes by themselves. A host's atom between the sites, with an empty site beside it, has sometimes just swung aside by about 1 Å, with its bonds whole. A small v is a vacancy.", "notes_with_values_in_HSE06_unless_they_name_another_method": ["Some of these results are doubtful; see the notes after them."], "band_gap_eV": {"HSE06": 1.14, "DD-r²SCAN": 1.15, "HISS": 1.42, "r²SCAN": 0.77}, "level_above_valence_band_eV": {"HSE06": 0.8, "DD-r²SCAN": 0.76, "HISS": 1.03, "r²SCAN": 0.52}, "distance_between_the_minima_u½Å": {"HSE06": 5.64, "DD-r²SCAN": 5.54, "HISS": 5.45, "r²SCAN": 5.61}, "longest_move_of_an_atom_Å": {"HSE06": 0.62, "DD-r²SCAN": 0.61, "HISS": 0.6, "r²SCAN": 0.61}, "states": [{"charge": 0, "net_spin_μB": 1, "structure_in_HSE06": "One As lies between the sites, with 5 Si at 2.27 to 2.82 Å. Of the host's other atoms, these have drawn apart: Si–Si from 2.36 to 3.86 Å.", "relaxation_energy_eV": {"HSE06": 0.15, "DD-r²SCAN": 0.12, "HISS": 0.16, "r²SCAN": 0.1}, "phonon_energy_meV": {"HSE06": 10, "DD-r²SCAN": 10, "HISS": 11, "r²SCAN": 9}, "Huang_Rhys_factor": {"HSE06": 15.0, "DD-r²SCAN": 12.0, "HISS": 15.0, "r²SCAN": 11.0}}, {"charge": -1, "net_spin_μB": 0, "structure_in_HSE06": "One As lies between the sites, with 6 Si at 2.26 to 2.91 Å. Of the host's other atoms, these have drawn apart: Si–Si from 2.36 to 3.81 Å.", "relaxation_energy_eV": {"HSE06": 0.11, "DD-r²SCAN": 0.12, "HISS": 0.12, "r²SCAN": 0.11}, "phonon_energy_meV": {"HSE06": 9, "DD-r²SCAN": 10, "HISS": 10, "r²SCAN": 10}, "Huang_Rhys_factor": {"HSE06": 11.0, "DD-r²SCAN": 12.0, "HISS": 12.0, "r²SCAN": 11.0}}], "electron_capture": {"reaction": "As_i(0) + e⁻ → As_i(-1)", "centre": "neutral", "energy_released_eV": {"HSE06": 0.34, "DD-r²SCAN": 0.39, "HISS": 0.39, "r²SCAN": 0.25}, "barrier_on_the_curves_eV": {"HSE06": "not found, as the level stops moving", "DD-r²SCAN": "not found, as the level stops moving", "HISS": "not found, as the level stops moving", "r²SCAN": "not found, as the level stops moving"}, "Marcus's_barrier_eV": {"HSE06": 0.08, "DD-r²SCAN": 0.14, "HISS": 0.11, "r²SCAN": 0.05}, "emitted_light_eV": {"HSE06": 0.23, "DD-r²SCAN": 0.27, "HISS": 0.27, "r²SCAN": 0.14}, "absorbed_light_that_frees_the_carrier_eV": {"HSE06": 0.49, "DD-r²SCAN": 0.51, "HISS": 0.55, "r²SCAN": 0.35}, "no_cross_section": "No usable electron–phonon coupling was obtained."}, "hole_capture": {"reaction": "As_i(-1) + h⁺ → As_i(0)", "centre": "attractive", "energy_released_eV": {"HSE06": 0.8, "DD-r²SCAN": 0.76, "HISS": 1.03, "r²SCAN": 0.52}, "barrier_on_the_curves_eV": {"HSE06": "not found, as the level stops moving", "DD-r²SCAN": "not found, as the level stops moving", "HISS": "not found, as the level stops moving", "r²SCAN": "not found, as the level stops moving"}, "Marcus's_barrier_eV": {"HSE06": 0.88, "DD-r²SCAN": 0.85, "HISS": 1.36, "r²SCAN": 0.42}, "emitted_light_eV": {"HSE06": 0.65, "DD-r²SCAN": 0.64, "HISS": 0.86, "r²SCAN": 0.42}, "its_width_at_0_K_eV": {"HISS": 0.02}, "absorbed_light_that_frees_the_carrier_eV": {"HSE06": 0.91, "DD-r²SCAN": 0.88, "HISS": 1.15, "r²SCAN": 0.63}, "no_cross_section": "The curves give none."}, "agreement_between_methods": {"the_level_lies": {"in the gap's upper half": "HSE06, DD-r²SCAN, HISS and r²SCAN"}, "the_electron's_capture_is": {"inverted": "HSE06, DD-r²SCAN, HISS and r²SCAN"}, "the_hole's_capture_is": {"inverted": "HSE06, DD-r²SCAN, HISS and r²SCAN"}, "range_of_λ_among_the_hybrids_as_percent_of_its_mean": 17}, "atoms_in_HSE06": {"orbital_that_takes_the_carrier": "By Löwdin's projections at x = 0.5 and one k-point, which can make like atoms differ, it has 43% on As1 (mostly p) and 6% on Si1 (mostly p), and 8% on the half of the atoms that is furthest from the defect.", "bonds_and_near_distances_that_change_most_Å_from_0_to_-1": ["Si4–As1 2.823 → 2.634", "Si3–As1 2.720 → 2.633", "Si1–Si5 2.368 → 2.308", "Si3–Si8 2.384 → 2.353", "Si9–Si2 2.316 → 2.293", "Si7–Si5 2.385 → 2.363"], "columns": "atom | place at x = 0, in Å from the defect's middle | move to x = 1, in Å | moments at x = 0 and 1, in μB", "nearest_atoms": ["As1 | 0.00 0.00 0.00 | 0.46 0.35 -0.20 | 0.37 0.00", "Si1 | -1.60 1.60 0.07 | 0.11 -0.14 -0.03 | 0.07 0.00", "Si2 | 0.68 -0.68 -2.05 | 0.01 -0.07 -0.10 | 0.03 0.00", "Si3 | 1.90 -1.90 -0.44 | -0.06 0.02 0.01 | 0.03 0.00", "Si4 | 0.27 2.56 1.15 | -0.03 0.02 0.03 | 0.04 0.00", "Si5 | -2.56 -0.27 1.15 | 0.02 -0.02 -0.04 | 0.04 0.00", "Si6 | 1.66 1.03 2.33 | -0.01 0.03 0.02 | 0.02 0.00", "Si7 | -1.03 -1.66 2.33 | 0.01 0.03 -0.03 | 0.02 0.00", "Si8 | 0.36 -3.05 0.97 | -0.02 0.00 -0.01 | 0.02 0.00", "Si9 | -1.04 -1.77 -3.16 | -0.05 -0.02 0.00 | 0.02 0.00"]}, "curves_in_HSE06": {"columns": "x | Q in u½Å | the cell's energy in eV above its own minimum, of As_i(0) | of As_i(-1). Brackets mark a point that the curve leaves out, as one charge's electrons are changing their state there or before it, and a dash one that wasn't obtained.", "points": ["-1.67 | -9.42 | 2.648 | –", "-1.32 | -7.45 | 1.441 | –", "-0.97 | -5.50 | 0.681 | (0.638)", "-0.49 | -2.75 | 0.131 | 0.200", "0.00 | 0.00 | 0.000 | 0.107", "0.17 | 0.94 | 0.010 | 0.092", "0.33 | 1.88 | 0.035 | 0.073", "0.50 | 2.82 | 0.068 | 0.051", "0.67 | 3.76 | 0.104 | 0.027", "0.83 | 4.70 | 0.133 | 0.008", "1.00 | 5.64 | 0.151 | 0.000", "1.49 | 8.39 | 0.202 | 0.109", "1.97 | 11.14 | (0.499) | 0.540", "2.46 | 13.89 | – | 1.406", "2.89 | 16.33 | – | 2.703"]}, "host_crystal": {"primitive_cell_Å": ["0.0000 2.7221 -2.7221", "-2.7221 -2.7221 0.0000", "0.0000 2.7221 2.7221"], "supercell_matrix": [[-3, -6, -3], [-3, 0, 3], [-3, 0, -3]], "nearest_image_Å": 16.3, "means_over_directions_in_HSE06": {"optical_permittivity": 11.22, "static_permittivity": 11.2}, "masses_of_one_band_and_valley_in_HSE06": {"electron": {"density_of_states": 0.32, "harmonic_mean": 0.26}, "hole": {"density_of_states": 0.57, "harmonic_mean": 0.22}}}, "notes_on_the_results": {"notes_with_values_in_HSE06_unless_they_name_another_method": ["In HSE06, DD-r²SCAN, HISS and r²SCAN the level stops moving along the line before it reaches the conduction band. An excited state, which an extended curve may follow, or other motions could still take it there, so this doesn't show that electrons are captured slowly.", "In HSE06, DD-r²SCAN, HISS and r²SCAN the level stops moving along the line before it reaches the valence band. An excited state, which an extended curve may follow, or other motions could still take it there, so this doesn't show that holes are captured slowly.", "In HSE06, DD-r²SCAN, HISS and r²SCAN an atom moves by over 0.6 Å, so one straight vibration describes the change only roughly."]}, "run_times": ["HSE06 relaxation and search for lower electronic states in our DFT code, 3 runs (217 atoms): 35 to 42 s each on one H200.", "HSE06 in our DFT code: both charges' relaxations, the points of both curves, and the searches for lower electronic states (217 atoms): 298 s on one H200.", "HSE06 relaxation of the perfect supercell, and band edges in the primitive cell, in our DFT code (216 atoms): 23 s on one H200.", "HSE06 electron–phonon couplings with the band edges in our DFT code (217 atoms): 200 s on one H200.", "DD-r²SCAN in our DFT code: both charges' relaxations, the points of both curves, and the searches for lower electronic states (217 atoms): 586 s on one H200.", "DD-r²SCAN relaxation of the perfect supercell, and band edges in the primitive cell, in our DFT code (216 atoms): 20 s on one H200.", "HISS in our DFT code: both charges' relaxations, the points of both curves, and the searches for lower electronic states (217 atoms): 367 s on one H200.", "HISS relaxation of the perfect supercell, and band edges in the primitive cell, in our DFT code (216 atoms): 29 s on one H100.", "r²SCAN in our DFT code: both charges' relaxations, the points of both curves, and the searches for lower electronic states (217 atoms): 2,002 s on 32 vCPUs (AMD EPYC).", "r²SCAN relaxation of the perfect supercell, and band edges in the primitive cell, in our DFT code (216 atoms): 44 s on 32 vCPUs (AMD EPYC)."]}